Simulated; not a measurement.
{"formula": "Nb2MnCo3", "space_group": "P6_3/mmc", "property": "magnetic ground state among collinear orders", "method": {"name": "r²SCAN", "program": "dft", "known_error": "On metals of V to Ni other than oxides and halides in our tests, it told rightly whether a magnet has a net moment or is an antiferromagnet in 82 of 96, made strong magnets' net moments 14% too large on average, and gave moments to 13 of 22 that have no magnetic order. Its competing phases and elements may have used any of our builds. Put on one zero, their energies agreed within 0.13 meV per atom in nine of ten, but about one magnetic run in fifty ended in another state."}, "notes": ["The moments are spins alone, and a site's is that within a sphere whose radius is about 0.4 of its atom's shortest bond.", "r²SCAN puts the magnetic metals Cr, Fe and Co too low in energy beside many of their compounds, so one that has been made can seem unstable, most of all where that element is among its competing phases.", "Plain r²SCAN's moments in the antiferromagnetic metals that we tested were about right where the measured ones are large, but 1 to 2 μB too high where those are about 2 μB or less. Plain r²SCAN also gives moments, small or large, to many metals that have no magnetic order."], "caution": "Some of these results are doubtful; see the notes after them.", "values": {"magnetic_order": "antiferromagnetic", "kind_of_order_is_decided_in_this_method": true, "net_moment_μB_per_formula_unit": 0.0, "site_moments_μB": {"Nb": [0.06, -0.06], "Mn": [2.79, -2.79], "Co": [1.46, -1.46, 1.22, -1.22]}, "list_of_orders": [{"order": "the ground state's order (spins opposed in 2/3 of the Co–Co pairs at 2.38 Å, none of the Co–Mn pairs at 2.41 Å and none of the Mn–Mn pairs at 3.87 Å)", "energy_meV_per_magnetic_atom": -26}, {"order": "parallel spins", "energy_meV_per_magnetic_atom": 0}, {"order": "spins opposed in 1/3 of the Co–Co pairs at 2.38 Å, 1/3 of the Co–Mn pairs at 2.41 Å and none of the Mn–Mn pairs at 3.87 Å", "energy_meV_per_magnetic_atom": 39}, {"order": "Co opposed to Mn (spins opposed in none of the Co–Co pairs at 2.38 Å, all of the Co–Mn pairs at 2.41 Å and none of the Mn–Mn pairs at 3.87 Å)", "energy_meV_per_magnetic_atom": 92}]}, "structure": {"cell": {"a": 4.885, "c": 7.667}, "sites": [["Nb", "4f", "1/3", "2/3", 0.0557], ["Mn", "2a", 0, 0, 0], ["Co", "6h", 0.829, 0.658, 0.25]], "relaxed_in": "r²SCAN", "starting_structure": "a calculated one from the Alexandria database"}, "ground_state": {"method": "r²SCAN", "program": "dft", "energy_above_hull_meV_per_atom": 119}, "notes_on_the_results": {"notes": ["By their coarse meshes of k-points, the list's energies can be several meV off.", "Spins are opposed in 2/3 of the Co–Co pairs at 2.38 Å and in none of the Co–Mn pairs at 2.40 Å.", "This is the lowest state found from 25 collinear starts. The list's distances and energies, per Mn or Co atom, are from rougher runs with fewer k-points, on the structure relaxed from parallel spins. With the two compared states relaxed and with the full k-points, this state lies 31 meV per Mn or Co atom below parallel spins. The list leaves out further states, from +40 up.", "By our own fit to the orders' energies, the couplings compete. So a non-collinear order, which this search leaves out, may be lower.", "In its magnetic order, a distortion strains the crystal by up to 1.0%, which is averaged out in the structure that is given."]}}